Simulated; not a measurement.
{"formula": "FrRa2Ni2F9", "space_group": "R3m", "property": "refractive index and optical absorption", "method": {"name": "r²SCAN+U by independent particles, moved to HSE06's gap, without excitons, local fields, phonons or spin–orbit coupling", "program": "dft", "known_error": "We have no test on magnets, and in our tests on 54 other crystals with direct gaps over 1.2 eV, it missed the refractive index measured below the gap by 3% on average."}, "notes": ["In a magnet one shift for all transitions is crude, and those within an ion's own shell, which colour many such crystals, are missing.", "Spin–orbit coupling, which is left out, narrows the band gap by an estimated 0.22 eV, and may move the onsets by as much.", "The onsets share the error of HSE06's gap. In our tests on 44 magnetic insulators of 3d metals, HSE06 missed the measured gap, mostly an edge of absorption, by 0.7 eV on average, and was usually too wide.", "Coordinates of k are in the reciprocal axes of the conventional cell.", "The remaining notes are on the crystal's structure and ground state.", "Nearly all the compounds of Fr and Ra from which the hull is built are copies of like elements' compounds, so a missing competing phase is likelier than usual.", "In our tests on five chlorides and bromides, the gap in r²SCAN with a U was up to 1.5 eV too narrow. We have tested no fluoride, whose gap may be several eV too narrow.", "With spin–orbit coupling a gap in r²SCAN+U is usually too narrow, so it needn't be nearer the real one than the gap without.", "r²SCAN+U can choose the wrong magnetic order, or give one to a crystal that really has none."], "values": {"refractive_index_at_long_wavelengths": 1.61, "electronic_permittivity": 2.61, "refractive_index_at_589_nm": 1.63, "refractive_index_at_589_nm_by_polarisation": {"across c": 1.63, "along c": 1.62}, "birefringence_at_long_wavelengths": 0.005, "birefringence_at_589_nm": 0.005, "abbe_number": 78, "onset_of_direct_absorption_at_1_per_μm_eV": 6.41, "onset_above_band_gap_eV": 0.12, "onset_of_direct_absorption_at_10_per_μm_eV": 6.71, "direct_absorption_at_589_nm_per_μm": 0, "efficiency_of_an_ideal_solar_cell_0.5_μm_thick_by_direct_absorption_percent": 0.0}, "structure": {"cell": {"a": 5.947, "c": 21.833}, "sites": [["Fr", "3a", 0, 0, 0], ["Ra", "3a", 0, 0, 0.2146], ["Ra", "3a", 0, 0, 0.4208], ["Ni", "3a", 0, 0, 0.6034], ["Ni", "3a", 0, 0, 0.8267], ["F", "9b", 0.16, 0.84, 0.5436], ["F", "9b", 0.1675, 0.8325, 0.3155], ["F", "9b", 0.1631, 0.8369, 0.7803]], "relaxed_in": "r²SCAN+U (U = 2.4 eV on Ni)", "starting_structure": "a guess, made by putting other elements into another crystal's structure, with its cell estimated from like compounds, by learned potentials and a fit to DFT's volumes"}, "ground_state": {"method": "r²SCAN+U", "program": "dft", "energy_above_hull_meV_per_atom": 16, "magnetic_order": "ferrimagnetic"}, "notes_on_the_results": {"notes": ["Every transition is moved up by 1.16 eV, which makes the least direct gap 6.35 eV, as in HSE06. The band gap in HSE06 is 6.29 eV, and without phonons nothing is absorbed between the two.", "The transition across r²SCAN+U's least direct gap, at the zone-boundary point k = (0, 0.5, 1), is forbidden or nearly so: its Kane energy 2|p|²/m is under 0.01 eV. No transition at that point up to 3.0 eV higher has a mean Kane energy of 1 eV.", "Up to 13 eV, the mean ε₂, smoothed by 0.1 eV, has a peak of 0.62 at 6.8 eV.", "The remaining notes are on the crystal's structure and ground state.", "Its opposed Ni moments are equal, as in an antiferromagnet, and it counts as ferrimagnetic only because no symmetry relates their sites."]}, "run_times": {"this_property": ["HSE06 single point with band energies (14 atoms, 25 k-points, bands at 3 k-points, spin-polarised): 1.8 min on 32 vCPUs (AMD EPYC).", "r²SCAN+U single point with independent-particle optics, 2 runs (14 atoms, 196 k-points, spin-polarised): 2.3 min (1 k-point for the optics, 49 empty bands) and 21 min (67 empty bands, k·p interpolation between the k-points) on 4 vCPUs (Intel Xeon).", "Together these used 2.5 vCPU-hours."]}}